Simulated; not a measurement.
{"formula": "CsKCoCl4", "space_group": "P2_1/m", "property": "Bader charges", "method": {"name": "r²SCAN+U+rVV10 (U = 2.3 eV on Co), with Bader's analysis of the density", "program": "our DFT code", "known_error": "In our tests on over 100 crystals, our DFT code's and VASP's mean charges of an element differed by 0.01 e in the median, and by about 0.3 e at most, in perchlorates, where our DFT code's match a calculation with all the electrons."}, "notes": ["A Bader charge is not an oxidation state: in a salt it's usually smaller, and in an alloy it also counts how the atoms share the space.", "Our own script averages the atoms' charges, and gives any maximum of the density on a bond between two like atoms of a non-metal or metalloid to those atoms.", "The remaining notes are on the crystal's structure and ground state.", "In our tests on five chlorides and bromides, the gap in r²SCAN with a U was up to 1.5 eV too narrow.", "r²SCAN+U+rVV10 can choose the wrong magnetic order, or give one to a crystal that really has none."], "values": {"mean_charges_e": {"Cs": 0.88, "K": 0.87, "Co": 1.18, "Cl": -0.73}, "mean_basin_volumes_Å3": {"Cs": 37.9, "K": 21.1, "Co": 12.4, "Cl": 33.6}}, "structure": {"cell": {"a": 6.354, "b": 7.101, "c": 9.912, "beta": 113.02}, "sites": [["Cs", "2e", 0.1555, 0.25, 0.4038], ["K", "2e", 0.3064, 0.25, 0.9732], ["Co", "2e", 0.6706, 0.25, 0.7873], ["Cl", "2e", 0.8616, 0.25, 0.0359], ["Cl", "2e", 0.8973, 0.25, 0.6607], ["Cl", "4f", 0.5541, 0.4911, 0.2649]], "relaxed_in": "r²SCAN+U+rVV10 (U = 2.3 eV on Co)", "starting_structure": "a calculated one from the Alexandria database"}, "ground_state": {"method": "r²SCAN+U+rVV10", "program": "our DFT code", "energy_above_hull_meV_per_atom": 9, "magnetic_order": "antiferromagnetic"}, "run_times": {"this_property": ["Our DFT code, r²SCAN+U+rVV10 single point with Bader charges (28 atoms, 48 k-points, spin-polarised): 2.1 min on 16 vCPUs (Intel Xeon)."]}}